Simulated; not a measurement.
{"property": "capture of carriers at a defect's level", "host": "zinc-blende InP", "formula": "InP", "space_group": "F-43m", "defect": "a vacancy of In", "symbol": "v_In", "level": "(-2/-3)", "series": ["Capture at the levels of v_In in zinc-blende InP", "Capture at the (-2/-3) level of v_In in zinc-blende InP, alone and with a neighbouring defect", "Capture at the (-2/-3) level of defects on a site of In in zinc-blende InP", "Capture at the (-2/-3) level of a vacancy on a cation's site, in several hosts"], "method": "Every value is calculated by DFT, and not measured, in our plane-wave PAW DFT code. Each is under its method's name: the screened hybrid HSE06; DD-r²SCAN, which is r²SCAN with a share of 1/ε∞ = 0.103 of unscreened exact exchange; the middle-range hybrid HISS; or plain r²SCAN, whose gap is too narrow. The cell has 216 sites, on r²SCAN's lattice, with one mean-value k-point and smooth cutoffs centred on 300 eV (HSE06 and HISS) and 360 eV (DD-r²SCAN and r²SCAN). Each charge's start came from a search of many sites, shapes and spins in r²SCAN and HSE06, on an earlier build. HSE06 relaxed those starts. To find two states that a downhill path joins, one charge's structure is then given the other charge and relaxed. Each method relaxed both states at those spins, and followed each along the line through the minima, with closed shells kept unpolarised. Lower electronic states were searched for at both minima's structures, and not at the other points. The points take a looser SCF tolerance than the default, which moved a test's energy by under 0.2 meV. Where the carrier leaves its orbital on the defect, the difference of the two curves is extended as a straight line. Levels have Kumagai and Oba's correction (Phys. Rev. B 89, 195205), and count from that method's own band edges. The ions beyond the cell are added, as a second vibration that a point charge displaces, to the relaxation energies, Huang–Rhys factors, light, barriers and cross-sections. Cross-sections follow Alkauskas, Yan and Van de Walle (Phys. Rev. B 90, 075202), on each method's anharmonic curves. All take HSE06's electron–phonon coupling with the bands within 26 meV of the edge, uncorrected for the cell's charge, and a point charge's Sommerfeld factor at HSE06's harmonic mean mass. That analysis is by our own code. There is no spin–orbit coupling, dispersion term, vibrational entropy or narrowing of the gap by vibrations.", "lab_check": {"result": "This kind missed most of the marks that were set before it was compared with measurements. Only its levels passed. The figures are HSE06's, mostly for Si, Ge and GaN, and no gate oxide or silicon nitride was checked.", "levels": "Passed in HSE06 and DD-r²SCAN, and missed in the other two. 55 of 57 were found, and missed by 0.13 eV on average (10% of the gap), and by up to 0.67. DD-r²SCAN's missed by 0.13, HISS's by 0.18 and r²SCAN's by 0.28. Differences within a host missed by 0.14 eV, which is 90% of their mean size, though those over 0.2 eV had the right sign in 93% of pairs. The only three in oxides (Ga₂O₃ and ZnO) were all about 0.4 eV too shallow (34 to 71% of their depth). HSE06's gaps of GaN and AlN are 8% too narrow, and the other hybrids' 5 to 16% too wide. Oxides' gaps may be further off.", "relaxation_energies": "Missed. 20 were too large by 0.17 eV on average (53% of the measured mean), as an offset and not a factor, and the other hybrids' were larger still. In GaN about 0.07 eV of that comes from how the measured ones are defined. Changes within a host were good to 28%, and those over 0.1 eV had the right sign in 96% of pairs. Ten phonon energies were 37% too low, largely as they leave out the ions beyond the cell.", "light": "Missed. All 16 energies were too low, by 0.45 eV on average (17%; DD-r²SCAN's missed by 12% and HISS's by 11%) and by up to 1.3 in ZnO, though changes over 0.2 eV within a host all had the right sign. Ten widths in GaN were within 11% on average, but their order was unreliable.", "cross_sections": "Missed badly. 30 of 44 got a value. The 16 that release under three times their relaxation energy were off by a median factor of 10, and by up to 10⁵. The other 14 were off by a median factor of about 6,000, and by up to 10¹⁰ or more, nearly all too low, as were all 7 at attractive centres.", "barriers": "Missed. The cross-sections' own had a value for only 11, which missed by 0.02 eV on average, or as much as their size. Of the 16 classical barriers on the curves, 8 were under 0.1 eV, and the rest were 0.12 to 2.3 eV. So a high barrier or a small cross-section here doesn't show that the real capture is slow."}, "known_error": "A random sample, of 69 levels of 25 defects, was repeated in HSE06 in a cell about twice as large, at one k-point. In gaps over 2 eV the levels moved by 0.3% of the gap on average, the relaxation energies by 1.5% of their mean and the barriers by 5% of theirs. In narrower gaps those were 1.3%, 7% and 27%, the last mostly in a few cases. Cross-sections typically moved under twofold, but at worst by over 10⁵ (in Ge). By the later, fuller set of those repeats, about one in nine distances between the minima, and one in seven Huang–Rhys factors, moved by 10% or more. Searching 26 crossings in all coordinates changed their barriers by about 20% of their mean, and lowered 5 by over 0.1 eV. In a small cell, VASP's HSE06 repeated 172 sums of the two relaxation energies to 0.3% of their mean in the wider gaps, and to 0.5% in the narrower. In one more it ended in another electronic state, and was 55% higher. A barrier that rests on an extended curve is rough. Searching 61 defects again, with three times the random moves, found a lower state at 7 of their 183 stable charges (4%).", "definitions": "Q is the mass-weighted distance along the straight line from the higher charge's minimum (x = 0) to the lower's (x = 1). A charge's relaxation energy is its energy at the other's structure above its own minimum. Its phonon energy is from the cell's curvature along Q about that minimum, and its Huang–Rhys factor counts the phonons in its relaxation. A barrier on the curves is the least classical energy at which the two states meet, with the carrier at its band's edge. Tunnelling or a crossing off the line can make a real activation energy far lower, and a repulsive centre's field adds to it. Marcus's is (released − λ)²/4λ, for the mean relaxation energy λ, where the two are within twofold. A capture is inverted if it releases more than the final charge's relaxation energy. Light's energies are vertical ones, between the level and that band's edge. They're given where they lie in the gap and both charges keep the carrier on the defect, and don't show that it glows. A width is at half height, for a Gaussian. It takes one vibration along the line for all those in the cell, and so is narrower than they would give wherever soft and stiff ones both take part. A cross-section is for direct capture by many phonons alone, into one final structure, and is the coefficient over √(3kT/m), with the density-of-states mass. It leaves out capture through excited or hydrogen-like states, other vibrations, Auger capture and light, so a real one can be far larger. The carrier is taken to be in its band, though many oxides trap holes by themselves. A host's atom between the sites, with an empty site beside it, has sometimes just swung aside by about 1 Å, with its bonds whole. A small v is a vacancy.", "notes_with_values_in_HSE06_unless_they_name_another_method": ["Some of these results are doubtful; see the notes after them."], "band_gap_eV": {"HSE06": 1.35, "DD-r²SCAN": 1.48, "HISS": 1.73, "r²SCAN": 1.03}, "level_above_valence_band_eV": {"HSE06": 0.94, "DD-r²SCAN": 0.98, "HISS": 1.23, "r²SCAN": 0.71}, "distance_between_the_minima_u½Å": {"HSE06": 4.65, "DD-r²SCAN": 4.52, "HISS": 4.71, "r²SCAN": 3.9}, "longest_move_of_an_atom_Å": {"HSE06": 0.42, "DD-r²SCAN": 0.4, "HISS": 0.44, "r²SCAN": 0.32}, "part_of_each_relaxation_energy_from_ions_beyond_the_cell_eV": 0.03, "states": [{"charge": -2, "net_spin_μB": 1, "structure_in_HSE06": "A 4-fold site of In is empty.", "relaxation_is_a_rough_one_from_an_extended_curve_in": "r²SCAN", "relaxation_energy_eV": {"HSE06": 0.27, "DD-r²SCAN": 0.26, "HISS": 0.4, "r²SCAN": 0.16}, "phonon_energy_meV": {"HSE06": 11, "DD-r²SCAN": 12, "HISS": 13, "r²SCAN": 10}, "Huang_Rhys_factor": {"HSE06": 22.0, "DD-r²SCAN": 20.0, "HISS": 29.0, "r²SCAN": 15.0}}, {"charge": -3, "net_spin_μB": 0, "structure_in_HSE06": "A 4-fold site of In is empty.", "relaxation_energy_eV": {"HSE06": 0.44, "DD-r²SCAN": 0.42, "HISS": 0.49, "r²SCAN": 0.31}, "phonon_energy_meV": {"HSE06": 13, "DD-r²SCAN": 13, "HISS": 13, "r²SCAN": 13}, "Huang_Rhys_factor": {"HSE06": 33.0, "DD-r²SCAN": 31.0, "HISS": 35.0, "r²SCAN": 23.0}}], "electron_capture": {"reaction": "v_In(-2) + e⁻ → v_In(-3)", "centre": "repulsive", "energy_released_eV": {"HSE06": 0.41, "DD-r²SCAN": 0.49, "HISS": 0.5, "r²SCAN": 0.32}, "barrier_on_the_curves_eV": {"HSE06": 0.0, "DD-r²SCAN": 0.0, "HISS": 0.0, "r²SCAN": 0.0}, "Marcus's_barrier_eV": {"HSE06": 0.0, "DD-r²SCAN": 0.02, "HISS": 0.0, "r²SCAN": 0.01}, "emitted_light_eV": {"DD-r²SCAN": 0.07}, "absorbed_light_that_frees_the_carrier_eV": {"HSE06": 0.68, "DD-r²SCAN": 0.75, "HISS": 0.89}, "no_cross_section": "No usable electron–phonon coupling was obtained."}, "hole_capture": {"reaction": "v_In(-3) + h⁺ → v_In(-2)", "centre": "attractive", "energy_released_eV": {"HSE06": 0.94, "DD-r²SCAN": 0.98, "HISS": 1.23, "r²SCAN": 0.71}, "barrier_rests_on_an_extended_curve_in": "HSE06, DD-r²SCAN, HISS and r²SCAN", "barrier_on_the_curves_eV": {"HSE06": "0.3 to 0.5, by where the extension begins", "DD-r²SCAN": "0.4 to 0.7, by where the extension begins", "HISS": 0.76, "r²SCAN": "0.4 to 0.6, by where the extension begins"}, "Marcus's_barrier_eV": {"HSE06": 0.24, "DD-r²SCAN": 0.31, "HISS": 0.36, "r²SCAN": 0.23}, "emitted_light_eV": {"HSE06": 0.67, "DD-r²SCAN": 0.73, "HISS": 0.84}, "its_width_at_0_K_eV": {"HISS": 0.15}, "absorbed_light_that_frees_the_carrier_eV": {"DD-r²SCAN": 1.41, "HISS": 1.72, "r²SCAN": 1.02}, "doubts_on_the_cross_section": "An attractive centre often captures much faster through its hydrogen-like states.", "direct_multiphonon_cross_section_at_300_K_cm²": {"HISS": 6.1e-22}, "in_HSE06": {"coupling_eV_per_u½Å": 0.019, "coupling_taken_at": "v_In(-2)", "Sommerfeld_factor_at_300_K": 16.0}}, "agreement_between_methods": {"the_level_lies": {"in the gap's upper half": "HSE06, DD-r²SCAN, HISS and r²SCAN"}, "the_electron's_capture_is": {"not inverted": "HSE06", "inverted": "DD-r²SCAN, HISS and r²SCAN"}, "the_hole's_capture_is": {"inverted": "HSE06, DD-r²SCAN, HISS and r²SCAN"}, "range_of_λ_among_the_hybrids_as_percent_of_its_mean": 27}, "atoms_in_HSE06": {"orbital_that_takes_the_carrier": "By Löwdin's projections at x = 0.5 and one k-point, which can make like atoms differ, it has 55% on P4 (mostly p), and 8% on the half of the atoms that is furthest from the defect.", "bonds_and_near_distances_that_change_most_Å_from_-2_to_-3": ["P1–P4 4.039 → 3.696", "P2–P4 4.042 → 3.715", "P3–P4 4.042 → 3.715", "In2–P10 2.548 → 2.590", "P9–In1 2.548 → 2.590", "In3–P6 2.549 → 2.590", "In3–P5 2.549 → 2.590", "P7–In1 2.548 → 2.590", "In2–P8 2.548 → 2.590"], "shortest_distances_between_a_vacancy's_neighbours_Å": ["P–P 3.71 → 3.70 (4.18 in the perfect crystal)", "P–P 3.71 → 3.70 (4.18 in the perfect crystal)", "P–P 3.72 → 3.72 (4.18 in the perfect crystal)", "P–P 4.04 → 3.70 (4.18 in the perfect crystal)", "P–P 4.04 → 3.72 (4.18 in the perfect crystal)", "P–P 4.04 → 3.72 (4.18 in the perfect crystal)"], "columns": "atom | place at x = 0, in Å from the defect's middle | move to x = 1, in Å | moments at x = 0 and 1, in μB | Bader charges likewise", "nearest_atoms": ["P1 | -1.29 1.32 -1.29 | -0.01 -0.02 -0.01 | 0.01 0.00 | -0.82 -0.80", "P2 | 1.33 -1.29 -1.30 | -0.02 -0.02 -0.02 | 0.02 0.00 | -0.82 -0.81", "P3 | -1.30 -1.29 1.33 | -0.02 -0.02 -0.02 | 0.02 0.00 | -0.82 -0.81", "P4 | 1.56 1.56 1.56 | -0.25 -0.24 -0.25 | 0.67 0.00 | -0.68 -0.81", "In1 | -0.07 2.95 2.95 | 0.15 -0.08 -0.09 | 0.03 0.00 | 0.97 0.94", "In2 | 2.95 2.95 -0.07 | -0.09 -0.09 0.15 | 0.03 0.00 | 0.97 0.94", "In3 | 2.95 -0.06 2.95 | -0.09 0.15 -0.09 | 0.03 0.00 | 0.97 0.94", "P5 | 4.42 -1.50 1.45 | -0.03 0.04 0.02 | 0.00 0.00 | -0.99 -1.00", "P6 | 1.45 -1.50 4.42 | 0.02 0.04 -0.03 | 0.00 0.00 | -0.99 -1.00", "P7 | -1.51 4.42 1.45 | 0.04 -0.02 0.02 | 0.00 0.00 | -0.99 -1.00", "P8 | 1.45 4.42 -1.51 | 0.02 -0.02 0.04 | 0.00 0.00 | -0.99 -1.00", "P9 | -1.51 1.45 4.42 | 0.04 0.02 -0.03 | 0.00 0.00 | -0.99 -1.00", "P10 | 4.42 1.45 -1.51 | -0.03 0.02 0.04 | 0.00 0.00 | -0.99 -1.00"]}, "curves_in_HSE06": {"columns": "x | Q in u½Å | the cell's energy in eV above its own minimum, of v_In(-2) | of v_In(-3). Brackets mark a point that the curve leaves out, as one charge's electrons are changing their state there or before it, and a dash one that wasn't obtained.", "points": ["-2.48 | -11.52 | 2.588 | –", "-1.84 | -8.55 | 1.402 | (2.721)", "-1.24 | -5.76 | 0.616 | (1.832)", "-0.67 | -3.14 | 0.173 | 1.095", "0.00 | 0.00 | 0.000 | 0.410", "0.25 | 1.16 | 0.020 | 0.234", "0.50 | 2.33 | 0.073 | 0.105", "0.75 | 3.49 | 0.151 | 0.027", "1.00 | 4.65 | (0.241) | 0.000", "1.58 | 7.34 | (0.389) | 0.145", "2.17 | 10.08 | (0.849) | 0.602", "2.78 | 12.94 | (1.616) | 1.374", "3.49 | 16.24 | (2.670) | 2.504"]}, "host_crystal": {"primitive_cell_Å": ["2.9534 -2.9534 0.0000", "-2.9534 0.0000 -2.9533", "2.9534 2.9534 0.0000"], "supercell_matrix": [[-3, -6, -3], [-3, 0, 3], [-3, 0, -3]], "nearest_image_Å": 17.7, "means_over_directions_in_r²SCAN": {"optical_permittivity": 9.74, "static_permittivity": 12.7, "mean_longitudinal_optical_phonon_meV": 42}, "masses_of_one_band_and_valley_in_HSE06": {"electron": {"density_of_states": 0.081, "harmonic_mean": 0.081}, "hole": {"density_of_states": 0.68, "harmonic_mean": 0.17}}}, "notes_on_the_results": {"notes_with_values_in_HSE06_unless_they_name_another_method": ["In HSE06 and DD-r²SCAN the carrier changes its orbital on the defect between the minima. The curves keep to one orbital, so barriers beyond that change are less sure.", "In this host bonds that should be equal can come out slightly unequal. "]}, "run_times": ["HSE06 relaxation and search for lower electronic states in our DFT code, 3 runs (215 atoms): 32 to 53 s each on one H200.", "HSE06 in our DFT code: both charges' relaxations, the points of both curves, and the searches for lower electronic states (215 atoms): 426 s on one H200.", "HSE06 relaxation of the perfect supercell, and band edges in the primitive cell, in our DFT code (216 atoms): 16 s on one H200.", "HSE06 electron–phonon couplings with the band edges in our DFT code (215 atoms): 182 s on one H200.", "DD-r²SCAN in our DFT code: both charges' relaxations, the points of both curves, and the searches for lower electronic states (215 atoms): 451 s on one H200.", "DD-r²SCAN relaxation of the perfect supercell, and band edges in the primitive cell, in our DFT code (216 atoms): 21 s on one H200.", "HISS in our DFT code: both charges' relaxations, the points of both curves, and the searches for lower electronic states (215 atoms): 308 s on one H200.", "HISS relaxation of the perfect supercell, and band edges in the primitive cell, in our DFT code (216 atoms): 27 s on one H200.", "r²SCAN in our DFT code: both charges' relaxations, the points of both curves, and the searches for lower electronic states (215 atoms): 1,271 s on 32 vCPUs (AMD EPYC).", "r²SCAN relaxation of the perfect supercell, and band edges in the primitive cell, in our DFT code (216 atoms): 27 s on 32 vCPUs (AMD EPYC)."]}